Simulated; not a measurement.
{"formula": "CuRh2O4", "space_group": "I4_1/amd", "property": "magnetic moments under pressure", "method": {"name": "r²SCAN, from cells of slightly less and more volume with the shape and atoms relaxed, at 0 K", "program": "dft", "known_error": "In our tests of r²SCAN on three strongly magnetic metals, the net moment's fall with pressure was within 12% of the measured one in two of them, but three times too small in YFe₂, and in 29 crystals whose d ln m/d ln V was 1 or more, another meta-GGA found no magnetic order in half, and typically differed by a factor of two in the rest."}, "notes": ["The remaining notes are on the crystal's structure and ground state.", "A real form can lie above another if it is made at high pressure or temperature. DFT can also misrank two forms, as r²SCAN puts rutile above anatase, and hcp Co above bcc.", "r²SCAN binds monovalent Cu in oxides too weakly against divalent Cu and the metal, by about 0.1 eV for each Cu atom in our test against measurement. So it makes Cu₂O unstable against CuO and Cu, though the real one is stable.", "Without a U, r²SCAN can turn an insulating oxide or halide with moments into a metal.", "r²SCAN can give a metal moments that are too large, or that the real one lacks, and can choose the wrong order."], "caution": "The crystal's structure or ground state is in some doubt; see the notes after the results.", "values": {"log_moment_slope_with_log_volume": 0.0, "hydrostatic_bulk_modulus_GPa": 163}, "structure": {"origin_choice": 2, "cell": {"a": 6.155, "c": 8.045}, "sites": [["Cu", "4a", 0, 0.75, 0.125], ["Rh", "8d", 0, 0, 0.5], ["O", "16h", 0, 0.0326, 0.2473]], "relaxed_in": "r²SCAN", "starting_structure": "a calculated one from the Materials Project"}, "ground_state": {"method": "r²SCAN", "program": "dft", "energy_above_hull_meV_per_atom": 19, "magnetic_order": "ferromagnetic"}, "notes_on_the_results": {"notes": ["With 2% less and more volume (steps of 0.02 in ln V), and the shape and atoms relaxed, in the same magnetic order, the pressure changes by +3.42 and −3.10 GPa, which is a bulk modulus of 163 GPa. Each 1% of volume changes a by 0.10% and c by 0.80%.", "The integral of the spin density's size, which is 0.15 μB per atom, changes by 0.00% when squeezed and by −0.01% when stretched, so d ln m/d ln V is 0.00. The net moment doesn't change.", "The remaining notes are on the crystal's structure and ground state.", "The crystal's relaxation began in space group Fd-3m with 14 atoms in the primitive cell, and didn't keep that symmetry.", "The crystal lies 19 meV per atom above another structure of this formula, one built by analogy with a form of NaRh₂O₄, in space group Pnma."]}, "run_times": {"this_property": ["r²SCAN relaxation in a fixed cell, 7 runs (14 atoms, 600 k-points, spin-polarised): from 13 s (1 step) to 28 s (4 steps) on 16 vCPUs (AMD EPYC), summing to 2.5 min."]}}